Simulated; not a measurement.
{"formula": "Cd3BeS4", "space_group": "I-42m", "property": "a calculation that gave no result", "of": {"calculation": "a search for hops corrected by DFT", "settings": {"ion": "S", "by": "vacancy", "directions": 1}}, "method": {"name": "a search for hops corrected by DFT, for the crystal as relaxed in r²SCAN", "program": "UPET 0.3.1, and the DFT code"}, "notes": ["The remaining notes are on the crystal's structure and ground state.", "The gap in r²SCAN is typically 20 to 30% too narrow, by our tests."], "structure": {"cell": {"a": 5.634, "c": 11.119}, "sites": [["Cd", "2a", 0, 0, 0], ["Cd", "4d", 0, 0.5, 0.25], ["Be", "2b", 0, 0, 0.5], ["S", "8i", 0.2186, 0.2186, 0.3887]], "relaxed_in": "r²SCAN", "starting_structure": "a calculated one from the Alexandria database"}, "ground_state": {"method": "r²SCAN", "program": "dft", "energy_above_hull_meV_per_atom": 32, "magnetic_order": "none"}, "notes_on_the_results": {"notes": ["No barrier is given for S by vacancies, since DFT didn't settle the saddle in 10 steps from the learned potential's structure. The search ran in the learned potential PET-MAD, in a supercell of 64 atoms that repeats every 11.3 Å, with the crystal's lattice held. The vacancy is made by removing S²⁻, against a uniform background charge. Energies are counted from the vacancy's lowest form, and the potential's values, in the same supercell, are in brackets. Those values and all of the potential's other figures below come from structures that the potential relaxed and DFT didn't. The hop calculated in r²SCAN is one of 4.19 Å, with its saddle at 1.30 eV (2.35). DFT's steps broke off before they had settled the saddle at 1.30 eV, so that energy is only the last step's, and is no result. The potential's own energies, on structures that it relaxed and DFT didn't, give 2.35 eV in this supercell. Taken as they stand, DFT's give a path in the ab plane at 1.30 eV. That figure comes from a run that broke down, so it is no result. The potential's own figures are also in doubt, since the top of a hop that may decide the barrier changes from 2.35 to 1.69 eV between supercells of 64 and 320 atoms. Within one search, any second potential only recalculates the energies, with no atom moved, and its figures aren't given here."]}, "run_times": {"this_calculation": ["The learned potential PET-MAD, relaxations and nudged elastic bands for a vacancy's hops, then single points of the smaller cell in PET-OMat (63 atoms, at least 8 paths, minima and saddles relaxed again with 319 atoms): 12 min on 16 vCPUs (AMD EPYC).", "The learned potential PET-MAD, finite-difference Hessian to precondition DFT's steps, 2 runs (63 atoms): 42 to 43 s each on 4 vCPUs (Intel Xeon).", "r²SCAN single point, 19 runs (63 atoms, 1 k-point, charged cell): 17 to 46 s each on 4 vCPUs, summing to 12 min.", "Together these used 4.0 vCPU-hours."]}}